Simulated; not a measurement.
{"formula": "NiVTe4", "space_group": "P2/m", "property": "magnetic ground state among collinear orders", "method": {"name": "r²SCAN+rVV10", "program": "dft", "known_error": "On metals of V to Ni other than oxides and halides in our tests, it told rightly whether a magnet has a net moment or is an antiferromagnet in 82 of 96, made strong magnets' net moments 14% too large on average, and gave moments to 13 of 22 that have no magnetic order. Its competing phases and elements may have used any of our builds. Put on one zero, their energies agreed within 0.13 meV per atom in nine of ten, but about one magnetic run in fifty ended in another state."}, "notes": ["The moments are spins alone, and a site's is that within a sphere whose radius is about 0.4 of its atom's shortest bond.", "A label such as Te1 counts that element's sites, in the structure's order.", "The values with spin–orbit coupling rest on a further run, with no atom moved and the spins started along c. All the others leave it out.", "Plain r²SCAN's moments in the antiferromagnetic metals that we tested were about right where the measured ones are large, but 1 to 2 μB too high where those are about 2 μB or less. Plain r²SCAN also gives moments, small or large, to many metals that have no magnetic order."], "caution": "Some of these results are doubtful; see the notes after them.", "structure": {"cell": {"a": 6.792, "b": 3.744, "c": 5.825, "beta": 87.89}, "sites": [["Ni", "1a", 0, 0, 0], ["V", "1e", 0.5, 0.5, 0], ["Te", "2m", 0.3303, 0, 0.7332], ["Te", "2n", 0.1481, 0.5, 0.2323]], "relaxed_in": "r²SCAN+rVV10", "starting_structure": "a calculated one from the Alexandria database"}, "values": {"magnetic_order": "antiferromagnetic", "kind_of_order_is_decided_in_this_method": true, "net_moment_μB_per_formula_unit": 0.0, "site_moments_μB": {"V": [1.81, -1.81], "Te1": [0.11, -0.11], "Te2": [0.03, -0.03]}, "with_spin_orbit": {"sizes_of_spin_moments_μB": {"V": 1.82}}, "without_it_on_the_same_k_points": {"sizes_of_spin_moments_μB": {"V": 1.81}}, "list_of_orders": [{"order": "the ground state's order (spins opposed in none of the V–V pairs at 3.74 Å, all at 5.83 Å and all at 6.79 Å)", "energy_meV_per_magnetic_atom": -27}, {"order": "spins opposed in none of the V–V pairs at 3.74 Å, all at 5.83 Å and none at 6.79 Å", "energy_meV_per_magnetic_atom": -0.2}, {"order": "parallel spins", "energy_meV_per_magnetic_atom": 0}, {"order": "spins opposed in all of the V–V pairs at 3.74 Å, none at 5.83 Å and none at 6.79 Å", "energy_meV_per_magnetic_atom": 33}]}, "ground_state": {"method": "r²SCAN+rVV10", "program": "dft", "energy_above_hull_meV_per_atom": 85}, "notes_on_the_results": {"notes": ["By their coarse meshes of k-points, the list's energies can be several meV off.", "The crystal's relaxation moved far from the starting structure.", "Spins are parallel out to 3.74 Å, and opposed in all of the V–V pairs at 5.83 Å and in all at 6.79 Å. The spins form alternating (101) layers, 4.5 Å apart.", "This is the lowest state found from 27 collinear starts. The list's distances and energies, per V, are from rougher runs with fewer k-points, on one structure close to the final one. With the two compared states relaxed and with the full k-points, this state lies 18.6 meV per V below parallel spins. The list leaves out further states, from +52 up."]}}